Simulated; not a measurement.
{"formula": "HgCd3Se4", "space_group": "Pmn2_1", "property": "point defect", "of": {"defect": "Se vacancy", "site": ["Se", "2a", 0, 0.8311, 0.1261]}, "method": {"name": "DD-RSH-CAM supercell at one k-point, with the atoms held where r²SCAN+rVV10 left them after a search in PBEsol, and corrected for its size", "program": "VASP 6.6.1, with our DFT code for the band gap and the permittivities, and pydefect 0.10.1 for the correction", "known_error": "Seven anion vacancies' levels were 0.2 eV from measured ones on average."}, "notes": ["Only the nearest neighbours are listed, so longer bonds may be left out.", "The remaining notes are on the crystal's structure and ground state.", "Without spin–orbit coupling, a narrow gap in r²SCAN+rVV10 of a compound of Sb, Te, Hg or Tl can be too wide as well as too narrow.", "With spin–orbit coupling a gap in r²SCAN+rVV10 is usually too narrow, so it needn't be nearer the real one than the gap without."], "caution": "Some of these results are doubtful; see the notes after them.", "values": {"host_band_gap_eV": 1.56, "stable_charges": [2, 0], "further_charges_may_be_stable": true, "transition_levels": [{"charges": "+2/0", "above_valence_band_eV": 1.11, "below_conduction_band_eV": 0.45}]}, "structure": {"cell": {"a": 8.643, "b": 7.488, "c": 7.061}, "sites": [["Hg", "2a", 0, 0.1661, 0], ["Cd", "2a", 0, 0.8335, 0.5008], ["Cd", "4b", 0.25, 0.6665, 0.0006], ["Se", "2a", 0, 0.1665, 0.6222], ["Se", "2a", 0, 0.8311, 0.1261], ["Se", "4b", 0.2485, 0.6658, 0.626]], "relaxed_in": "r²SCAN+rVV10", "starting_structure": "a calculated one from the Alexandria database"}, "ground_state": {"method": "r²SCAN+rVV10", "program": "our DFT code", "energy_above_hull_meV_per_atom": 11, "magnetic_order": "none"}, "notes_on_the_results": {"notes": ["Charges from +2 to 0 were calculated, in a supercell of 48 atoms whose images lie 10.3 Å apart. There, at one mean-value k-point, away from Γ, VASP relaxed ten defect structures with PBEsol, and then, with r²SCAN+rVV10, the best at each charge that the defect held. A relaxation stops, often at its first step in the second functional, once it is predicted to gain under 4 meV more in the first or 8 meV in the second, and that gain is counted. One that runs out of steps may have up to 50 meV left. The size correction (after Kumagai and Oba) uses a static permittivity of 11.6 to 12.4 by axis. Of three sites it is on the one that is lowest at a charge of +2, by 0.01 and 0.05 eV in PBEsol. Its other charges were started only there, and on another site its levels may differ.", "VASP then ran DD-RSH-CAM on two of the defect's structures and on the perfect cell, with the atoms held. Those are the states that were stable in r²SCAN or might become so, and the hybrid hasn't tested any other charge. The valence-band top is the perfect cell's highest level, moved by r²SCAN's step from its k-point to the true top, and the gap of 1.6 eV is DD-RSH-CAM's by our DFT code. These values leave out spin–orbit coupling, which narrows the ground state's gap by 0.11 eV. DD-RSH-CAM's share of exact exchange falls from 100% at short range to 14% at long range, which is the inverse of the crystal's electronic permittivity, and is half way between at 0.4 Å.", "As the Fermi level rises through the gap, the defect's charge goes from +2 to 0. (+2/0) lies 1.11 eV above the valence-band top and 0.45 eV below the conduction-band bottom. It takes more than one electron at once (negative U), and there the charge +1 lies 0.42 eV higher by a hydrogen-like estimate. No negative state was found to be stable in the gap.", "Counting from the valence-band top, the study from r²SCAN+rVV10's energies, in HSE06's gap of 1.1 eV, has (+2/0) at 0.57 eV. That puts (+2/0) 0.57 eV below HSE06's conduction-band bottom.", "At a charge of +2, its 3 nearest Cd (at first 2.64 Å away) move about 0.65 Å outwards, and its nearest Hg (at first 2.66 Å away) moves about 0.65 Å outwards. At a charge of 0, one Hg atom nearby moves 1.4 Å towards the site, and then has 2 Cd at 2.93 to 3.05 Å and 3 Se at 3.09 Å.", "No run was made at a negative charge, since the search stops where PBEsol shows no level of the defect's own for more electrons, so such a state isn't ruled out.", "Another form of this crystal is 1 meV per atom lower, so this one may be unstable to a distortion that this supercell can't hold.", "The remaining notes are on the crystal's structure and ground state.", "The ground state's band edges weren't searched for again with spin–orbit coupling, so its gap with that may be too wide."]}, "run_times": {"this_property": ["Our DFT code, r²SCAN DFPT permittivity and Born charges with their ground state (16 atoms, 96 k-points, further k-points of its own for the field's response): 2.7 min on 16 vCPUs (AMD EPYC).", "Our DFT code, RPA@r²SCAN dielectric matrix at one q-point with its ground state (16 atoms, 2 k-points, 1,906 empty bands, 150 eV screening cutoff): 1.9 min on 16 vCPUs (AMD EPYC).", "Our DFT code, DD-RSH-CAM single point (16 atoms, 36 k-points): 2.9 min on 32 vCPUs (AMD EPYC).", "Our DFT code, r²SCAN single point, 2 runs (16 atoms): 14 s (24 k-points) and 29 s (96 k-points) on 4 vCPUs (AMD EPYC).", "Our DFT code, r²SCAN single point with band energies (16 atoms, 54 k-points, bands at 90 k-points): 44 s on 16 vCPUs (AMD EPYC).", "Our DFT code, r²SCAN single point with band energies (16 atoms, 54 k-points, bands at 4 k-points): 20 s on 4 vCPUs (AMD EPYC).", "Our DFT code, HSE06 single point (16 atoms, 36 k-points): 2.6 min on 32 vCPUs (AMD EPYC).", "Our DFT code, r²SCAN single point with band energies (16 atoms, 54 k-points, bands at 4 k-points): 40 s on 4 vCPUs (AMD EPYC).", "Our DFT code, r²SCAN DFPT Γ-point phonons, permittivity and Born charges with their ground state (16 atoms, 96 k-points, further k-points of its own for the field's response): 5.3 min on 16 vCPUs (AMD EPYC).", "pydefect, finite-size charge corrections, 10 runs: 2 to 3 s each on 4 vCPUs, summing to 21 s.", "Its runs, timed or not, include those on the perfect crystal, and the semilocal search for the defect's structures."]}}